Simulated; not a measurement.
{"formula": "Ni3P", "space_group": "Pnma", "property": "pair of antisites", "of": {"defect": "Ni and P on each other's sites", "ends_as": "another defect, in which an exchanged atom lies far from the site that it was given", "charge": 0}, "method": {"name": "r²SCAN supercell, relaxed in a fixed cell", "program": "dft", "known_error": "It wasn't checked against measurement; in our tests larger cells changed it by up to 0.52 eV, and may change it by more where the two atoms aren't neighbours or leave their sites."}, "notes": ["Two nearby atoms of unlike elements, from among Ni and P, were exchanged in a supercell of 96 atoms that repeats every 10.0 Å, and all atoms were relaxed in the fixed cell.", "An element's sites are numbered in the order in which the structure lists them."], "caution": "The crystal's structure or ground state is in some doubt; see the notes after the results.", "structure": {"cell": {"a": 6.137, "b": 6.606, "c": 4.28}, "sites": [["Ni", "4c", 0.0284, 0.25, 0.0947], ["Ni", "8d", 0.1737, 0.0598, 0.6172], ["P", "4c", 0.3789, 0.25, 0.9282]], "relaxed_in": "r²SCAN", "starting_structure": "a calculated one from the Alexandria database"}, "values": {"energy_to_exchange_two_nearby_atoms_eV": 3.08}, "ground_state": {"method": "r²SCAN", "program": "dft", "energy_above_hull_meV_per_atom": 20, "magnetic_order": "none"}, "notes_on_the_results": {"notes": ["The cheapest pair is Ni2–P (2.22 Å), whose exchange takes 3.08 eV.", "The exchanged P ends 1.2 Å from the site that it was given, so the energy is that of what the swap turns into, and not of a plain pair of antisites. The distances that shorten by 0.4 Å or more, to under 3.6 Å, are 1 Ni–P from 2.67 to 2.13 Å, 1 Ni–P from 3.27 to 2.20 Å, 1 Ni–P from 2.75 to 2.32 Å, 1 Ni–Ni from 3.44 to 2.60 Å, 1 Ni–Ni from 3.44 to 2.74 Å, 1 Ni–P from 3.44 to 2.92 Å and 7 more, which may include new bonds. In all, 1 P and 1 Ni move by 0.6 to 1.2 Å.", "A learned potential (PET-OMat) gave DFT its first guesses. It also pushed the atoms around this pair to look for other minima, and the lowest that it reached in that way led DFT to a higher form. Also relaxed: Ni1–P (2.24 Å) from a pushed guess, 0.17 eV higher; Ni1–P (2.42 Å) from a pushed guess, 0.36 eV higher; Ni1–P (2.42 Å) from its first guess, 0.42 eV higher; Ni1–P (2.24 Å) from its first guess, 0.44 eV higher; Ni1–P (2.27 Å) from a pushed guess, 0.45 eV higher; Ni2–P (2.21 Å) from its first guess, 0.56 eV higher; Ni2–P (2.21 Å) from a pushed guess, 0.58 eV higher; Ni2–P (2.22 Å) from a pushed guess, 0.62 eV higher; Ni1–P (2.27 Å) from its first guess, 0.64 eV higher. That comparison is only on the relaxation's coarser k-points. The relaxation kept any symmetry that the pair has, which may be all that stops its atoms from going back.", "The remaining notes are on the crystal's structure and ground state.", "The crystal lies 20 meV per atom above another structure of this formula, a measured one (COD 9011823) in space group I-4."]}, "run_times": {"this_property": ["The learned potential PET-OMat, relaxations of a supercell with an antisite pair (96 atoms, 5 defect positions): 78 s on 16 vCPUs (AMD EPYC).", "r²SCAN relaxation in a fixed cell, 11 runs (96 atoms, 16 k-points): from 93 s (5 steps) to 3.5 min (6 steps) on 16 vCPUs (AMD EPYC), summing to 27 min.", "r²SCAN single point, 22 runs: from 32 s (16 atoms, 864 k-points) to 12 min (96 atoms, 144 k-points) on 16 vCPUs (AMD EPYC), summing to 90 min.", "r²SCAN single point (16 atoms, 96 k-points): 19 s on 4 vCPUs (AMD EPYC).", "Together these used 31 vCPU-hours.", "Its runs, timed or not, include those on the perfect crystal."]}}